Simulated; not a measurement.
{"formula": "RbNaTaBr6", "space_group": "P-31c", "property": "orbital make-up of the electronic states", "method": {"name": "r²SCAN+rVV10, with Löwdin's projections of the states", "program": "our DFT code", "known_error": "In our tests on 61 crystals, our DFT code and VASP agreed within 0.05 eV on a centre and 1 point on a share nine times in ten, but another choice of orbitals often changes a share by 10 to 60% of itself, and typically moves a centre by 0.1 eV, or by 0.3 for an early metal's d and 0.7 for a metal's p."}, "notes": ["Our DFT code projects the states on free atoms' orbitals, made orthogonal by Löwdin's method, and our own script averages over energy, so counts and shares are approximate.", "A shell's centre is the mean energy of the middle 80% of its filled states, over all its element's atoms, and its marks are the means around their 10% and 90% points. Its count includes its share of the bonds, so a formally empty shell has one too.", "Energies are from the valence-band top, and states are counted down to −17 eV. A shell may have gaps between its marks, so its centre is a mean and needn't be a level. Weight in a distant band can pull a mark far out, and the centre too.", "The shares of the highest filled and the lowest empty state are means over any states that are degenerate with them. Those within 0.3 eV can differ, since a flatter band nearby can outweigh that state.", "The rest of the states lies in shells that aren't named, such as most elements' outer s, or in no orbital, as between the atoms. Most metals' empty p shells aren't projected on, so their neighbours' counts and shares take in part of that weight.", "These states are calculated without spin–orbit coupling, which would split Br 4p, Rb 4p and Ta 5d.", "The remaining notes are on the crystal's structure and ground state.", "Without a U, the gap in r²SCAN+rVV10 of a compound with moments on an open d shell can be several times too narrow.", "The magnetic orders were compared without spin–orbit coupling, which is strong on Ta, and can change which is lowest.", "r²SCAN+rVV10 can choose the wrong magnetic order, or give one to a crystal that really has none."], "caution": "The crystal's structure or ground state is in some doubt; see the notes after the results.", "values": {"filled_shells": {"Rb 4p": {"electrons_per_atom": 6.0, "centre_eV": -11.42, "lower_mark_eV": -11.5, "upper_mark_eV": -11.4}, "Ta 5d": {"electrons_per_atom": 3.4, "centre_eV": null, "lower_mark_eV": null, "upper_mark_eV": -0.1}, "Br 4p": {"electrons_per_atom": 5.5, "centre_eV": -3.69, "lower_mark_eV": -5.1, "upper_mark_eV": -2.6}}, "shares_within_0.3_eV_of_the_valence_band_top_percent": {"Ta 5d": 70, "Br 4p": 26, "the rest": 4}, "shares_within_0.3_eV_of_the_conduction_band_bottom_percent": {"Ta 5d": 74, "Br 4p": 21, "the rest": 4}, "shares_of_the_highest_filled_state_percent": {"Ta 5d": 68, "Br 4p": 30, "the rest": 2}, "shares_of_the_lowest_empty_state_percent": {"Ta 5d": 75, "Br 4p": 17, "the rest": 7}, "other_spins_edge_below_the_valence_band_top_eV": 2.44, "other_spins_edge_above_the_conduction_band_bottom_eV": 0.42, "top_and_bottom_have_opposite_spins": false}, "structure": {"cell": {"a": 7.229, "c": 14.07}, "sites": [["Rb", "2b", 0, 0, 0], ["Na", "2c", "1/3", "2/3", 0.25], ["Ta", "2d", "2/3", "1/3", 0.25], ["Br", "12i", 0.0361, 0.3879, 0.6428]], "relaxed_in": "r²SCAN+rVV10", "starting_structure": "a calculated one from the Alexandria database"}, "ground_state": {"method": "r²SCAN+rVV10", "program": "our DFT code", "energy_above_hull_meV_per_atom": 91, "magnetic_order": "ferromagnetic", "kind_of_order_is_decided_in_this_method": false}, "notes_on_the_results": {"notes": ["Part of Ta 5d lies far down, among the s bands, which pull its lower mark down to −9.9 eV, and can pull its centre too, which comes out at −4.14 eV, so neither is given as a value.", "The highest energy at which Rb 4p holds most of the states is −11.36 eV, and the next band begins 5.20 eV above that.", "The remaining notes are on the crystal's structure and ground state.", "The magnetic order is undecided, since the lowest states are too close to rank with confidence. The spins lie 7.2 Å or more apart and hardly couple, so they would be paramagnetic at all but the lowest temperatures.", "A distortion to a lower symmetry strains the crystal by up to 0.5% and shifts atoms by up to 0.04 Å, which is averaged out in the structure that is given."]}, "run_times": {"this_property": ["Our DFT code, r²SCAN+rVV10 single point with density of states (18 atoms, 75 k-points, 324-point k-mesh for the density of states, spin-polarised): 3.0 min on 16 vCPUs (Intel Xeon)."]}}